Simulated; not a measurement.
{"formula": "Ti8S3", "space_group": "C2/m", "property": "vacancy", "of": {"defect": "Ti vacancy", "charge": 0}, "method": {"name": "r²SCAN supercell, relaxed in a fixed cell", "program": "dft", "known_error": "In 25 pure metals the vacancy's energy was 0.3 eV from the measured one on average and up to 1.1 eV off; no alloy or metallic compound was checked, and of magnetic compounds only two oxides, whose O vacancies were 0.3 and 0.9 eV too high."}, "notes": ["An element's sites are numbered in the order in which the structure lists them.", "The remaining notes are on the crystal's structure and ground state.", "r²SCAN can give a metal moments that are too large, or that the real one lacks, and can choose the wrong order."], "caution": "The crystal's structure or ground state is in some doubt; see the notes after the results.", "structure": {"cell": {"a": 24.967, "b": 3.317, "c": 19.18, "beta": 122.84}, "sites": [["Ti", "4i", 0.0092, 0, 0.4119], ["Ti", "4i", 0.0111, 0, 0.9256], ["Ti", "4i", 0.0602, 0, 0.7807], ["Ti", "4i", 0.1527, 0, 0.7017], ["Ti", "4i", 0.1632, 0, 0.3445], ["Ti", "4i", 0.2001, 0, 0.9684], ["Ti", "4i", 0.2345, 0, 0.5405], ["Ti", "4i", 0.2821, 0, 0.8929], ["Ti", "4i", 0.2957, 0, 0.3726], ["Ti", "4i", 0.3042, 0, 0.75], ["Ti", "4i", 0.3291, 0, 0.1618], ["Ti", "4i", 0.3781, 0, 0.5689], ["Ti", "4i", 0.4051, 0, 0.0851], ["Ti", "4i", 0.4213, 0, 0.9288], ["Ti", "4i", 0.4315, 0, 0.4444], ["Ti", "4i", 0.4496, 0, 0.7777], ["S", "4i", 0.0542, 0, 0.3231], ["S", "4i", 0.107, 0, 0.1847], ["S", "4i", 0.1289, 0, 0.5324], ["S", "4i", 0.1302, 0, 0.0284], ["S", "4i", 0.257, 0, 0.2206], ["S", "4i", 0.4277, 0, 0.3092]], "relaxed_in": "r²SCAN", "starting_structure": "a measured one from the Crystallography Open Database"}, "values": {"formation_energy_with_its_atom_put_in_its_element_eV": null, "element_as": null, "change_of_net_moment_muB": null}, "ground_state": {"method": "r²SCAN", "program": "dft", "energy_above_hull_meV_per_atom": 9, "magnetic_order": "ferrimagnetic", "kind_of_order_is_decided_in_this_method": false}, "notes_on_the_results": {"notes": ["Its energy isn't settled. It changes the moments of atoms over 5.2 Å away by up to 0.5 μB, so the supercell has left the crystal's magnetic state. In a supercell of 132 atoms that repeats every 10.0 Å, the calculation gave 1.62 eV for the vacancy on Ti9, against ω-Ti (space group P6/mmm, lower in r²SCAN than its usual form). The cell's net moment changed by +0.65 μB. A lone vacancy's energy in this crystal may be very different, so nothing here counts as a value. A learned potential (PET-OMat) gave DFT its first guess.", "The remaining notes are on the crystal's structure and ground state.", "The magnetic order is undecided, since the lowest states are too close to rank with confidence."]}, "run_times": {"this_property": ["Choice of a supercell: 2 s on 16 vCPUs (AMD EPYC).", "The learned potential PET-OMat, relaxations of a supercell with a vacancy (131 atoms, 16 defect positions): 15 min on 16 vCPUs (AMD EPYC).", "r²SCAN relaxation in a fixed cell, 21 runs (12 k-points, spin-polarised): from 9.7 min (131 atoms, 4 steps) to 38 min (131 atoms, 9 steps) on 16 vCPUs (AMD EPYC), summing to 5.9 h.", "r²SCAN single point, 21 runs (spin-polarised): from 2.0 min (44 atoms, 36 k-points) to 29 min (131 atoms, 72 k-points) on 16 vCPUs (AMD EPYC), summing to 3.7 h.", "Together these used 157 vCPU-hours.", "Its runs, timed or not, include those on the perfect crystal, but not any shared ones behind its element's energy."]}}